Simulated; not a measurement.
{"formula": "Nb2Ni3Ir3", "space_group": "Pmmm", "property": "relaxed structure and formation energy", "method": {"name": "r²SCAN", "program": "dft", "known_error": "On alloys and other crystals with few anions or none in our tests, it missed measured formation enthalpies by 0.05 eV per atom and volumes by 1.5% on average. Its competing phases and elements may have used any of our builds. Put on one zero, their energies agreed within 0.13 meV per atom in nine of ten, but about one magnetic run in fifty ended in another state."}, "notes": ["A learned potential took the relaxation's first steps, and DFT finished it. No distortion of lower symmetry was looked for, except any that an order of spins or orbitals brings, so the crystal may be unstable against one.", "The values with spin–orbit coupling rest on a further run, with no atom moved. All the others leave it out.", "The hull is built from a list of measured and predicted phases of these elements, in the same method. Most of those were relaxed by a learned potential and then loosely by DFT, which in a few left the potential's cell as it was.", "In our tests the cohesive energies of 22 transition metals missed by 0.4 eV per atom on average, and a compound carries its elements' errors in proportion.", "The states at the Fermi level are averaged over about 0.1 eV.", "A label such as Ni1 counts that element's sites, in the structure's order.", "The formation energy is relative to bcc Nb, ferromagnetic fcc Ni and fcc Ir.", "Our list of phases has no other structure of this formula, so none was compared."], "structure": {"cell": {"a": 3.717, "b": 3.822, "c": 7.638}, "sites": [["Nb", "2q", 0, 0, 0.2452], ["Ni", "1b", 0.5, 0, 0], ["Ni", "1e", 0, 0.5, 0], ["Ni", "1g", 0, 0.5, 0.5], ["Ir", "1d", 0.5, 0, 0.5], ["Ir", "2t", 0.5, 0.5, 0.2415]], "relaxed_in": "r²SCAN", "before_relaxation": {"source": "a calculated one from the Alexandria database", "space_group": "Pmmm", "cell": {"a": 3.759, "b": 3.858, "c": 7.702}, "sites": [["Nb", "2q", 0, 0, 0.2456], ["Ni", "1b", 0.5, 0, 0], ["Ni", "1e", 0, 0.5, 0], ["Ni", "1g", 0, 0.5, 0.5], ["Ir", "1d", 0.5, 0, 0.5], ["Ir", "2t", 0.5, 0.5, 0.2418]]}}, "values": {"formation_energy_eV_per_atom": -0.452, "energy_above_hull_meV_per_atom": 46, "cohesive_energy_eV_per_atom": 6.48, "band_gap_eV": 0.0, "states_at_fermi_level_per_eV_per_atom": 0.41, "unenhanced_sommerfeld_coefficient_mJ_per_K2_per_mol_of_atoms": 0.98, "density_g_per_cm3": 14.36, "volume_Å3_per_atom": 13.56, "magnetic_order": "none", "formation_energy_with_spin_orbit_eV_per_atom": -0.45, "band_gap_with_spin_orbit_eV": 0.0, "states_at_fermi_level_with_spin_orbit_per_eV_per_atom": 0.43, "dimensions_of_bonding": 3, "is_polar": false, "nearest_neighbours_Å": {"Ni–Ir": 2.62, "Nb–Ni": 2.64}, "neighbours": {"Nb": "6 Ni (2 at 2.64, 2 at 2.68 and 2 at 2.73 Å) and 6 Ir (4 at 2.67 and 2 at 2.69 Å) [cuboctahedron]", "Ni1": "4 Nb at 2.64 Å, 4 Ir at 2.66 Å and 4 Ni at 2.67 Å [cuboctahedron]", "Ni2": "4 Ir at 2.62 Å, 4 Ni at 2.67 Å and 4 Nb at 2.68 Å [cuboctahedron]", "Ni3": "8 Ir (4 at 2.67 and 4 at 2.71 Å) and 4 Nb at 2.73 Å [cuboctahedron]", "Ir1": "4 Ni at 2.67 Å, 4 Nb at 2.69 Å and 4 Ir at 2.75 Å [cuboctahedron]", "Ir2": "6 Ni (2 at 2.62, 2 at 2.66 and 2 at 2.71 Å), 4 Nb at 2.67 Å and 2 Ir at 2.75 Å [cuboctahedron]"}, "shortest_distances_of_other_pairs_Å": {"Nb–Nb": 3.72}, "lowest_mixture_of_other_formulas": [{"formula": "NbNi2Ir", "space_group": "Cmcm", "share_of_atoms": 0.75, "formation_energy_eV_per_atom": -0.436, "structure_is_from": "OQMD"}, {"formula": "NbIr3", "space_group": "P6_3/mmc", "share_of_atoms": 0.25, "formation_energy_eV_per_atom": -0.687, "structure_is_by_analogy": true}], "energy_above_that_mixture_meV_per_atom": 46}, "notes_on_the_results": {"notes": ["The NbIr₃ in the mixture lies 9 meV per atom below a measured form, which is in space group Pm-3m (COD 1538111).", "No lower state came from starting with parallel or opposed spins."]}, "run_times": {"relaxation_and_ground_state": ["The learned potential PET-OMat, first guess at the structure, which DFT may not use (8 atoms): 14 s on 4 vCPUs (AMD EPYC).", "r²SCAN single point, 9 runs (8 atoms): from 10 s (294 k-points, light settings) to 22 s (800 k-points) on 4 vCPUs (AMD EPYC), summing to 2.2 min.", "r²SCAN single point, 5 runs (16 atoms, spin-polarised, light settings): from 11 s to 14 s (both of those: 160 k-points) on 16 vCPUs (AMD EPYC), summing to 64 s.", "r²SCAN relaxation, 2 runs (8 atoms): 10 s (360 k-points, 5 steps) and 12 s (800 k-points, 3 steps) on 16 vCPUs (AMD EPYC).", "r²SCAN single point with band energies (8 atoms, 432 k-points, bands at 342 k-points): 10 s on 16 vCPUs (AMD EPYC).", "r²SCAN single point with density of states (8 atoms, 160 k-points, 1,280-point k-mesh for the density of states): 24 s on 4 vCPUs (AMD EPYC).", "r²SCAN+SOC single point with density of states (8 atoms, 160 k-points, 1,280-point k-mesh for the density of states): 26 s on 16 vCPUs (AMD EPYC).", "Together these used 44 vCPU-minutes."]}}